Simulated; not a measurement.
{"formula": "NiPdSi2", "space_group": "P2_1/m", "property": "orbital make-up of the electronic states", "method": {"name": "r²SCAN, with Löwdin's projections of the states", "program": "our DFT code", "known_error": "In our tests on 61 crystals, our DFT code and VASP agreed within 0.05 eV on a centre and 1 point on a share nine times in ten, but another choice of orbitals often changes a share by 10 to 60% of itself, and typically moves a centre by 0.1 eV, or by 0.3 for an early metal's d and 0.7 for a metal's p."}, "notes": ["Our DFT code projects the states on free atoms' orbitals, made orthogonal by Löwdin's method, and our own script averages over energy, so counts and shares are approximate.", "A shell's centre is the mean energy of the middle 80% of its filled states, over all its element's atoms, and its marks are the means around their 10% and 90% points. Its count includes its share of the bonds, so a formally empty shell has one too.", "Energies are from the Fermi level, and states are counted down to −12 eV, or −17 for Si 3p. A shell may have gaps between its marks, so its centre is a mean and needn't be a level. Weight in a distant band can pull a mark far out, and the centre too.", "Densities of states are of both spins, and are converged to about 5%, except beside narrow peaks and in dips. Those at the Fermi level are averaged over about 0.1 eV, so beside a steep edge they take in its tail.", "The rest of the states lies in shells that aren't named, such as most elements' outer s, or in no orbital, as between the atoms. Most metals' empty p shells aren't projected on, so their neighbours' counts and shares take in part of that weight."], "caution": "The crystal's structure or ground state is in some doubt; see the notes after the results.", "values": {"filled_shells": {"Ni 3d": {"electrons_per_atom": 8.9, "centre_eV": -2.97, "lower_mark_eV": -4.8, "upper_mark_eV": -1.6}, "Pd 4d": {"electrons_per_atom": 9.2, "centre_eV": -4.66, "lower_mark_eV": -6.9, "upper_mark_eV": -2.6}, "Si 3p": {"electrons_per_atom": 2.8, "centre_eV": -4.51, "lower_mark_eV": -8.6, "upper_mark_eV": -1.2}}, "states_at_the_fermi_level_per_eV_per_atom": 0.32, "mean_states_per_eV_per_atom_in_ranges_from_the_fermi_level": {"−1.5 to 0 eV": 0.31, "−0.3 to 0 eV": 0.27, "0 to 0.3 eV": 0.34, "0 to 1.5 eV": 0.3}, "shares_at_the_fermi_level_percent": {"Si 3p": 39, "Ni 3d": 33, "Pd 4d": 11, "the rest": 17}, "states_at_the_fermi_level_per_eV_per_atom_of_its_element": {"Ni 3d": 0.42, "Pd 4d": 0.14, "Si 3p": 0.25}}, "structure": {"cell": {"a": 5.359, "b": 3.41, "c": 5.86, "beta": 90.45}, "sites": [["Ni", "2e", 0.0071, 0.25, 0.3098], ["Pd", "2e", 0.5031, 0.25, 0.1958], ["Si", "2e", 0.1587, 0.25, 0.9208], ["Si", "2e", 0.704, 0.25, 0.578]], "relaxed_in": "r²SCAN", "starting_structure": "an ordered model of a disordered alloy, made by putting other elements into a structure from the Materials Project or the Crystallography Open Database and relaxing it with the learned potential PET-OMat"}, "ground_state": {"method": "r²SCAN", "program": "our DFT code", "energy_above_hull_meV_per_atom": 38, "magnetic_order": "none"}, "notes_on_the_results": {"notes": ["Within 1.5 eV of the Fermi level the density of states, per eV and atom and averaged over about 0.1 eV, is highest (0.52) at the lower end of that range. Within 1.5 eV of the Fermi level it is lowest (0.24) at −0.35 eV.", "The remaining notes are on the crystal's structure and ground state.", "Another structure of this formula, one from the Materials Project in space group Pmc2_1, lies 9 meV per atom below the crystal."]}, "run_times": {"this_property": ["Our DFT code, r²SCAN single point with density of states (8 atoms, 420 k-points, 2,508-point k-mesh for the density of states): 18 s on 16 vCPUs (AMD EPYC)."]}}